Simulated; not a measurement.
{"formula": "ZnMnF5", "space_group": "C2/c", "property": "Raman spectrum", "method": {"name": "harmonic modes at Γ, from force constants by displacements in r²SCAN+U, and Raman tensors by perturbation theory in PBEsol, with Placzek's formula for a powder's areas at 532 nm and 300 K, off resonance", "program": "The DFT code, with our own scripts for the modes, their symmetries and their areas", "known_error": "In our tests on 11 magnets with a gap, ten of them with a U, half of 62 measured Raman lines were met within 1.2%, and nine in ten within 3.8%."}, "notes": ["Strongest means of largest area. Widths aren't calculated, and a narrow line may stand taller.", "At third order the DFT code takes a magnet only in a GGA without a U, whose gap is usually far too narrow, and the response may then be several times too large. So the lines' areas, the permittivity and any longitudinal frequency are unsettled, and nothing that rests on them counts as a value.", "Only a few kinds of bond are examined in naming a mode's motion, so it may also stretch others.", "Scattering by magnons is left out.", "Wavevectors q are in the reciprocal axes of the conventional cell.", "The remaining notes are on the crystal's structure and ground state.", "In our tests on five chlorides and bromides, the gap in r²SCAN with a U was up to 1.5 eV too narrow. We have tested no fluoride, whose gap may be several eV too narrow.", "r²SCAN+U can choose the wrong magnetic order, or give one to a crystal that really has none."], "caution": "Some of these results are doubtful; see the notes after them.", "values": {"lines_allowed_by_symmetry": 18, "strongest_line_cm-1": null, "strongest_line_percent_of_area": null, "strongest_line_efficiency_1e-9_per_cm_per_sr": null, "total_efficiency_1e-9_per_cm_per_sr": null, "lines": [{"frequency_cm-1": 28, "symmetry": "Bg", "area_percent_of_strongest": null, "kinetic_energy_and_motion": "F 96%"}, {"frequency_cm-1": 66, "symmetry": "Bg", "area_percent_of_strongest": null, "kinetic_energy_and_motion": "F 92%"}, {"frequency_cm-1": 86, "symmetry": "Bg", "area_percent_of_strongest": null, "kinetic_energy_and_motion": "F 52%, Zn 48%"}, {"frequency_cm-1": 91, "symmetry": "Ag", "area_percent_of_strongest": null, "kinetic_energy_and_motion": "F 99%"}, {"frequency_cm-1": 138, "symmetry": "Ag", "area_percent_of_strongest": null, "kinetic_energy_and_motion": "F 93%"}, {"frequency_cm-1": 176, "symmetry": "Ag", "area_percent_of_strongest": null, "kinetic_energy_and_motion": "Zn 72%, F 28%"}, {"frequency_cm-1": 210, "symmetry": "Bg", "area_percent_of_strongest": null, "kinetic_energy_and_motion": "Zn 83%, F 17%"}, {"frequency_cm-1": 225, "symmetry": "Bg", "area_percent_of_strongest": null, "kinetic_energy_and_motion": "F 81%, Zn 19%"}, {"frequency_cm-1": 226, "symmetry": "Ag", "area_percent_of_strongest": null, "kinetic_energy_and_motion": "F 99%"}, {"frequency_cm-1": 249, "symmetry": "Bg", "area_percent_of_strongest": null, "kinetic_energy_and_motion": "F 73%, Zn 27%"}, {"frequency_cm-1": 267, "symmetry": "Ag", "area_percent_of_strongest": null, "kinetic_energy_and_motion": "F 97%"}, {"frequency_cm-1": 291, "symmetry": "Bg", "area_percent_of_strongest": null, "kinetic_energy_and_motion": "F 96%"}, {"frequency_cm-1": 342, "symmetry": "Ag", "area_percent_of_strongest": null, "kinetic_energy_and_motion": "F 91%"}, {"frequency_cm-1": 358, "symmetry": "Bg", "area_percent_of_strongest": null, "kinetic_energy_and_motion": "F 97%; stretches Mn–F"}, {"frequency_cm-1": 418, "symmetry": "Ag", "area_percent_of_strongest": null, "kinetic_energy_and_motion": "F 93%"}, {"frequency_cm-1": 438, "symmetry": "Bg", "area_percent_of_strongest": null, "kinetic_energy_and_motion": "F 99%; stretches Mn–F"}, {"frequency_cm-1": 600, "symmetry": "Bg", "area_percent_of_strongest": null, "kinetic_energy_and_motion": "F 97%; stretches Mn–F"}, {"frequency_cm-1": 609, "symmetry": "Ag", "area_percent_of_strongest": null, "kinetic_energy_and_motion": "F 100%; stretches Mn–F"}], "optical_modes_by_where_symmetry_allows_them": {"Raman": "8Ag + 10Bg", "infrared": "10Au + 11Bu"}, "mean_electronic_permittivity_in_PBEsol": null}, "structure": {"cell": {"a": 8.632, "b": 5.965, "c": 7.848, "beta": 118.87}, "sites": [["Zn", "4e", 0, 0.4747, 0.25], ["Mn", "4a", 0, 0, 0], ["F", "4e", 0, 0.1435, 0.25], ["F", "8f", 0.0309, 0.2984, 0.9492], ["F", "8f", 0.2409, 0.0387, 0.642]], "relaxed_in": "r²SCAN+U (U = 1.7 eV on Mn)", "starting_structure": "a calculated one from the Materials Project"}, "ground_state": {"method": "r²SCAN+U", "program": "dft", "energy_above_hull_meV_per_atom": 34, "magnetic_order": "antiferromagnetic"}, "notes_on_the_results": {"notes": ["Those differ slightly, which adds to the error of any difference between the runs, and can by itself fail a check.", "Its lines under 50 cm⁻¹ aren't counted among the strongest, in the shares or in the efficiencies. They lie close to the laser's own line, and their areas go nearly as the inverse square of an unsure frequency. As calculated, and in percent of the strongest line above 50 cm⁻¹, the area is 18 at 28 cm⁻¹.", "By the unsettled areas, the line of largest area above 50 cm⁻¹, at 609 cm⁻¹ and of symmetry Ag, has an efficiency of 1333 × 10⁻⁹ per cm and steradian, and 26% of the area of all the lines above 50 cm⁻¹. Together, they have 5123 × 10⁻⁹ per cm and steradian.", "The line at 600 cm⁻¹ is 96% as strong as the strongest, so a small error could make them change places.", "In the vibration at 609 cm⁻¹, with the largest move of an atom taken as 0.1 Å, the first-order changes of length include +0.01 to +0.10 Å for Mn–F (1.84 to 2.14 Å long, and changing most at 1.84) and −0.10 to −0.03 Å for Zn–F (1.97 to 1.99 Å long).", "For the three strongest lines above 50 cm⁻¹ by the unsettled areas, the sites with at least 15% of the kinetic energy are: F3 (56%) and F2 (42%) in the Ag line at 609 cm⁻¹; F3 (63%) and F2 (29%) in the Bg line at 600 cm⁻¹; F1 (45%), F3 (24%) and F2 (22%) in the Ag line at 342 cm⁻¹. An element's sites are numbered in the structure's order.", "With a least direct gap of only 0.85 eV in PBEsol, the Raman strengths are rough, and in our test a gap of 1.2 eV gave ZnO the wrong strongest line. They grow fast as a gap narrows, so any error in the gap shows in them, and a laser of 2.33 eV that is near the real gap, or above it, gives other strengths, by resonance.", "Its harmonic spectrum, by frozen waves, has a mode of 17i cm⁻¹ at q = (0, 1/2, 0), so the crystal may distort at 0 K, and all of this is for the undistorted structure."]}, "run_times": {"this_property": ["r²SCAN+U finite-difference Γ-point phonons with their ground state (28 atoms, 48 k-points, spin-polarised): 9.6 min on 16 vCPUs (Intel Xeon).", "PBEsol single point (28 atoms, 30 k-points, spin-polarised): 29 s on 4 vCPUs (Intel Xeon).", "PBEsol DFPT Raman tensors and χ⁽²⁾ with their ground state (28 atoms, 36 k-points, 4×4×4 k-mesh for the field's response in a reduced basis, spin-polarised): 32 min on 16 vCPUs (Intel Xeon).", "PBEsol single point (28 atoms, 30 k-points, spin-polarised): 52 s on 4 vCPUs (Intel Xeon).", "PBEsol single point (28 atoms, 120 k-points, spin-polarised): 49 s on 16 vCPUs (Intel Xeon).", "PBEsol single point with band energies, 2 runs (28 atoms, 120 k-points, spin-polarised): 57 s (bands at 33 k-points) and 2.3 min (bands at 129 k-points) on 16 vCPUs (Intel Xeon).", "Together these used 12 vCPU-hours."]}}